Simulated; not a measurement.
{"reaction": "[Zr(C₂H₃O₂)(OH)₃(H₂O)₂] + C₂H₄O₂ ⇌ [Zr(C₂H₃O₂)₂(OH)₂(H₂O)] + 2 H₂O", "what": "Exchange of hydroxide, oxide or water for C₂H₄O₂, to give Zr(IV) with 2 × acetate, at a net charge of 0", "ligand": {"name": "acetate", "as_a_neutral_molecule": "C₂H₄O₂", "SMILES_without_its_movable_protons,_and_with_its_donors_numbered": "[O-:1]C(C)=[O:2]"}, "about": "An equilibrium in water at 25 °C and infinite dilution, of the sort that decides what wet etches, cleans and polishes dissolve and keep in solution. A complex here has one central atom, and is given in its lowest form found, with whatever number of bound waters that has. Ions and ligands are crossed to fill series, so many of these species would really precipitate, polymerise or react further, or form too slowly to be seen, and none of that is considered.", "series": ["Exchange of hydroxide, oxide or water for C₂H₄O₂, to give M(IV) with 2 × acetate, at a net charge of 0", "Exchange of hydroxide, oxide or water for L, with a charge of 0, to give Zr(IV) with 2 × L, at a net charge of 0", "Exchange of hydroxide, oxide or water for C₂H₄O₂, to give Zr(IV) with n × acetate, at a net charge of 0", "Exchange of hydroxide, oxide or water for C₂H₄O₂, to give Zr(IV) with 2 × acetate, at a net charge of q"], "method": {"solvent": "There are two models of the water, both inside a continuum. The fuller one gives each solute 12 explicit outer waters, beyond any that are bound to its centre. The other has no outer waters. The continuum has no hydrogen bonds, and hydrates small or highly charged ions too weakly, so without outer waters a reaction that neutralises charge is often too favourable by many powers of ten.", "structures": "The learned potential OrbMol-v2, with a cheap continuum and corrections from DFT, searched the number of bound waters, the donors, the protons' places, the shape and the conformation. The lowest forms were then relaxed in B3LYP-D4 by PySCF, in C-PCM water with SMD's radii, with def2-SVP on H to F, def2-TZVP on heavier atoms (less the main groups' f functions), and diffuse functions on N, chalcogens and halogens. They were ranked by their free energy in ωB97M-V, the main method, less 8 kJ/mol for each bound water, which is our estimate of its gain from outer waters. The lowest was given outer waters, as were any close second and any likely form with one or two more bound waters, which may last only among outer ones. The lowest of those was then taken, by that method and the potential's vibrations, or by DFT's own where those were in doubt. It's used in every method. The model with no outer waters uses the form from which that cluster was begun, which needn't be its own lowest. Except under its clusters, a species is described below as it is with no outer waters.", "outer_waters": "The learned potential searched about 250 arrangements of the outer waters on that form, and B3LYP-D4 relaxed the whole of the likeliest cluster in which the solute keeps its protons and ligands. Its vibrations are from one-sided differences of DFT's forces, less the potential's estimate of their anharmonic error. A solute X has the chemical potential of X(H₂O)₁₂, less that of (H₂O)₁₂ at a twelfth of the liquid's concentration. One minimum so stands for the liquid's many arrangements. Bound waters may come off as it relaxes, which leaves more than 12 outer ones, and those further ones are subtracted at water's own chemical potential. The solute's conformation isn't searched again among the waters, so it may keep an inner hydrogen bond that they would really open. A free ligand, or an ion with only water's ligands, usually has the mean of two or three independent searches. Any CCSD(T) value with outer waters is ωB97M-V's, plus what CCSD(T) changes in the reaction without them, in which each proton is for this counted as H₃O⁺ less H₂O. There is none if a species has another form among the waters.", "free_energies": "All methods share the terms for nuclear motion: a rigid rotor with B3LYP-D4's unscaled harmonic vibrations, from differences of its forces, with Grimme's free-rotor entropy for modes under about 100 cm⁻¹. Small imaginary wavenumbers, which waters' nearly free turns often give, count as real. The terms include the spin's multiplicity and the symmetry number, which for a complex and its clusters is that of its donors on the nearest ideal polyhedron, halved if it's chiral and its ligand isn't. A linear complex has the whole molecule's, if that is larger. Other forms, conformers and orbital degeneracy aren't counted. Solutes are at 1 mol/L, and water is the pure liquid.", "stand_ins": "So it searched again, with a closed-shell element standing in for the centre, for the outer waters of [Zr(C₂H₃O₂)(OH)₃(H₂O)₂], and for the outer waters of [Zr(C₂H₃O₂)₂(OH)₂(H₂O)]. DFT relaxed both results with the real element, and the second was taken if it was clearly lower or a new form.", "energies": "Final energies are single points by PySCF, in the def2-TZVPD basis with density fitting, in SMD's continuum of water at 25 °C, with SMD18's radii for Br and I and at least 2 Å for each metal. Elements past Kr have def2's scalar-relativistic core potentials, and there is no other relativity, no spin–orbit coupling and no counterpoise correction. The second continuum is C-PCM, with 1.2 times the van der Waals radii (1.32 Å for H, and at least 2.4 Å for metals) and no surface tensions. The values in a vacuum are on the same structures. There most ions with two or more negative charges don't bind their last electrons, which only the basis holds in. CCSD(T) is a composite estimate of its basis limit in a vacuum, with ωB97M-V's solvation energy added: Hartree–Fock in quadruple zeta, MP2's correlation extrapolated from triple and quadruple zeta (both by PySCF), and Psi4's DLPNO-CCSD(T) less its local MP2 in triple zeta, with its normal cut-offs, but for a tight one on pairs and looser ones on triples. The bases are jun-cc-pV(n+d)Z for H, B to F and Al to Cl, cc-pwCVnZ for the d block, and aug-cc-pwCVnZ less its highest diffuse shell for the heavier p block, with core potentials from Cu on. The d block's outer cores and the heavier p block's d shells are correlated, and other cores are frozen. On 14 small reactions of ours, the local approximation was 0.014 eV (0.6% of their mean size) from canonical CCSD(T) on average, and at most 0.04 eV (3%), and bound every complex a little too weakly. ", "water": "With outer waters, a water molecule's chemical potential is the step from (H₂O)₁₂ to (H₂O)₁₃, by the means of about 16 searches of each. Without them, it's that of one molecule in the continuum, at 55.34 mol/L.", "properties": "Charges, spins and Wiberg's bond orders are of ωB97M-V's orbitals in SMD, in intrinsic atomic orbitals that are built on the free atoms' Hartree–Fock orbitals. The frontier levels are that calculation's too, where the lowest empty one is often a diffuse state, and the dipole is about the centre of mass.", "tests": "Of 464 species that were searched again with twice the starts, 13 came out over 14 kJ/mol lower with outer waters, which is 2.5 powers of ten in a constant, and 13 as much higher. The largest fall was 25 kJ/mol. Of 925 searches of outer waters on ions that had several, 1 ended over 25 kJ/mol above their middle one, or the lower of two. Such a stray is left out, but wouldn't be noticed in a complex with a ligand, which nearly always has only one. In 189 reactions with no outer waters, ωB97M-V/def2-QZVPPD was 2.9 kJ/mol from the main method on average (4.2% of their free energies' mean size). In 189 reactions with no outer waters, ωB97M-V by Psi4 was 0.9 kJ/mol from the main method on average (1.3% of their free energies' mean size).", "runs": "The runs below include those on rival forms, whose warnings needn't apply to the forms that are used."}, "results": [{"model": "with 12 outer waters", "equation": "[Zr(C₂H₃O₂)(OH)₃(H₂O)₂] + C₂H₄O₂ ⇌ [Zr(C₂H₃O₂)₂(OH)₂(H₂O)] + 2 H₂O", "known_error": "We found too few measured constants of this sort to check it. As a rough guide, this is the check of our binding constants. Against 553 binding constants that were measured, or follow from measured constants, ωB97M-V's values with 12 outer waters were 2.5 powers of ten off on average (50% of their mean size), with a mean error of +1.8.", "scatter": "Independent searches of one solute's outer waters scatter by about 6 kJ/mol, which here is a standard deviation of about 1.5 in the value.", "log₁₀ K of exchange": {"ωB97M-V": 2.7, "PBE0-D3(BJ)": 1.6, "r²SCAN-D4": 1.9, "CCSD(T)": 3.7}, "agreement": "The 4 methods agree in sign, and span 2.1, or 78% of ωB97M-V's value. They share the structures and the model of the water, whose errors aren't in that spread."}, {"model": "with no outer waters", "equation": "[Zr(C₂H₃O₂)(OH)₃(H₂O)₂] + C₂H₄O₂ ⇌ [Zr(C₂H₃O₂)₂(OH)₂(H₂O)] + 2 H₂O", "known_error": "We found too few measured constants of this sort to check it. As a rough guide, this is the check of our binding constants. Against 553 binding constants that were measured, or follow from measured constants, ωB97M-V's values with no outer waters were 9.3 powers of ten off on average (185% of their mean size), with a mean error of +9.3.", "log₁₀ K of exchange": {"ωB97M-V": 4.4, "PBE0-D3(BJ)": 3.1, "r²SCAN-D4": 3.4, "LC-ωPBE-D3(BJ)": 4.2, "CCSD(T)": 5.5}, "agreement": "The 5 methods agree in sign, and span 2.4, or 55% of ωB97M-V's value. They share the structures and the model of the water, whose errors aren't in that spread.", "in_another_continuum": {"ωB97M-V in C-PCM": 4.6}}], "free_energy's_parts_kJ_per_mol": {"ωB97M-V energy in a vacuum": -22.8, "ωB97M-V SMD solvation": 7.2, "B3LYP-D4 nuclear motion, with spin and symmetry": -9.7, "total with no outer waters": -25.3, "ωB97M-V change to the model with outer waters": 9.7, "total with 12 outer waters": -15.6}, "species": [{"species": "[Zr(C₂H₃O₂)(OH)₃(H₂O)₂]", "spin": "singlet", "coordination_number": 6, "shape": "distorted octahedral", "opposite_each_other": ["H₂O and OH", "H₂O and OH", "OH and carboxyl O of C₂H₃O₂"], "bonds_to_the_centre": [{"donor": "carboxyl O of C₂H₃O₂", "B3LYP-D4_lengths_Å": [2.159], "ωB97M-V_bond_orders": [0.47]}, {"donor": "OH", "B3LYP-D4_lengths_Å": [1.999, 2.005, 2.005], "ωB97M-V_bond_orders": [0.88, 0.85, 0.85]}, {"donor": "H₂O", "B3LYP-D4_lengths_Å": [2.307, 2.363], "ωB97M-V_bond_orders": [0.32, 0.27]}], "ωB97M-V_charges_e": {"Zr": 1.72, "C₂H₃O₂": -0.58, "H₂O, on average": 0.12, "OH, on average": -0.46}, "most_positive_proton": {"on": "O", "ωB97M-V_charge_e": 0.437, "B3LYP-D4_bond_length_Å": 0.971}, "ωB97M-V_levels_eV": {"highest filled": -10.503, "lowest empty": 0.612}, "ωB97M-V_dipole_D": 9.89, "ωB97M-V_SMD_solvation_energy_kJ_per_mol": -156.1, "CCSD_T1_diagnostic": 0.0163, "B3LYP-D4_zero_point_energy_kJ_per_mol": 354.7, "symmetry_number": 1, "searched": {"relaxations by the learned potential": 528, "constitutions ranked by DFT": 56, "forms that DFT began to relax": 12}, "other_forms": [{"form": "[Zr(C₂H₃O₂)(OH)₃(H₂O)₂]", "spin": "singlet", "shape": "pentagonal bipyramidal", "donors": {"carboxyl O of C₂H₃O₂": 2, "H₂O": 2, "OH": 3}, "free_energy_above_it_with_no_outer_waters_kJ_per_mol": {"ωB97M-V": 5.6, "PBE0-D3(BJ)": 14.6, "r²SCAN-D4": 8.8, "LC-ωPBE-D3(BJ)": 10.8}}, {"form": "[Zr(C₂H₃O₂)(OH)₃(H₂O)]", "spin": "singlet", "shape": "octahedral", "donors": {"carboxyl O of C₂H₃O₂": 2, "H₂O": 1, "OH": 3}, "free_energy_above_it_with_no_outer_waters_kJ_per_mol": {"ωB97M-V": 0.9, "PBE0-D3(BJ)": 4.0, "r²SCAN-D4": 5.5, "LC-ωPBE-D3(BJ)": 0.6}}], "forms_compared_with_outer_waters": {"about": "Each is from its own search, and as DFT left it. Their free energies are by ωB97M-V and the learned potential's vibrations, and are unsure by about 10 kJ/mol. ", "forms": [{"form": "[Zr(C₂H₃O₂)(OH)₃(H₂O)₂]", "spin": "singlet", "shape": "octahedral", "donors": {"carboxyl O of C₂H₃O₂": 1, "H₂O": 2, "OH": 3}, "free_energy_kJ_per_mol": 0}, {"form": "[Zr(C₂H₃O₂)(OH)₃(H₂O)₃]", "spin": "singlet", "shape": "capped octahedral", "donors": {"carboxyl O of C₂H₃O₂": 1, "H₂O": 3, "OH": 3}, "free_energy_kJ_per_mol": 11}, {"form": "[Zr(C₂H₃O₂)(OH)₃(H₂O)₂]", "spin": "singlet", "shape": "pentagonal bipyramidal", "donors": {"carboxyl O of C₂H₃O₂": 2, "H₂O": 2, "OH": 3}, "free_energy_kJ_per_mol": 14}]}, "its_clusters_with_outer_waters": [{"hydrogen_bonds_given_to_the_outer_waters": 4, "hydrogen_bonds_taken_from_them": 6, "ωB97M-V_charge_on_them_e": -0.03, "B3LYP-D4_bonds_to_the_centre_Å": {"carboxyl O of C₂H₃O₂": [2.166], "OH": [1.989, 1.99, 2.064], "H₂O": [2.3, 2.328]}, "ωB97M-V_chemical_potential_less_that_with_no_outer_waters_kJ_per_mol": -9.0}]}, {"species": "C₂H₄O₂", "spin": "singlet", "the_ligands'_movable_protons_are_on": {"carboxyl O": 1}, "most_positive_proton": {"on": "O", "ωB97M-V_charge_e": 0.427, "B3LYP-D4_bond_length_Å": 0.976}, "ωB97M-V_most_negative_donor's_charge_e": -0.61, "ωB97M-V_levels_eV": {"highest filled": -10.77, "lowest empty": 0.988}, "ωB97M-V_dipole_D": 2.73, "ωB97M-V_SMD_solvation_energy_kJ_per_mol": -27.4, "CCSD_T1_diagnostic": 0.0145, "B3LYP-D4_zero_point_energy_kJ_per_mol": 159.4, "symmetry_number": 1, "searched": {"relaxations by the learned potential": 132, "constitutions ranked by DFT": 1, "forms that DFT began to relax": 3}, "its_clusters_with_outer_waters": [{"hydrogen_bonds_given_to_the_outer_waters": 1, "hydrogen_bonds_taken_from_them": 2, "ωB97M-V_charge_on_them_e": 0.03, "ωB97M-V_chemical_potential_less_that_with_no_outer_waters_kJ_per_mol": 9.3}, {"hydrogen_bonds_given_to_the_outer_waters": 1, "hydrogen_bonds_taken_from_them": 3, "ωB97M-V_charge_on_them_e": -0.03, "ωB97M-V_chemical_potential_less_that_with_no_outer_waters_kJ_per_mol": 13.1}, {"hydrogen_bonds_given_to_the_outer_waters": 1, "hydrogen_bonds_taken_from_them": 2, "ωB97M-V_charge_on_them_e": 0.03, "ωB97M-V_chemical_potential_less_that_with_no_outer_waters_kJ_per_mol": 9.5}]}, {"species": "[Zr(C₂H₃O₂)₂(OH)₂(H₂O)]", "spin": "singlet", "coordination_number": 7, "shape": "distorted pentagonal bipyramidal", "opposite_each_other": ["H₂O and OH", "carboxyl O of C₂H₃O₂ and carboxyl O of C₂H₃O₂"], "bonds_to_the_centre": [{"donor": "carboxyl O of C₂H₃O₂", "B3LYP-D4_lengths_Å": [2.258, 2.286, 2.286, 2.286], "ωB97M-V_bond_orders": [0.37, 0.35, 0.34, 0.35]}, {"donor": "OH", "B3LYP-D4_lengths_Å": [1.97, 1.998], "ωB97M-V_bond_orders": [0.95, 0.86]}, {"donor": "H₂O", "B3LYP-D4_lengths_Å": [2.33], "ωB97M-V_bond_orders": [0.28]}], "ωB97M-V_charges_e": {"Zr": 1.75, "C₂H₃O₂, on average": -0.53, "H₂O": 0.17, "OH, on average": -0.44}, "most_positive_proton": {"on": "O", "ωB97M-V_charge_e": 0.442, "B3LYP-D4_bond_length_Å": 0.971}, "ωB97M-V_levels_eV": {"highest filled": -10.913, "lowest empty": 0.659}, "ωB97M-V_dipole_D": 6.2, "ωB97M-V_SMD_solvation_energy_kJ_per_mol": -114.7, "CCSD_T1_diagnostic": 0.017, "B3LYP-D4_zero_point_energy_kJ_per_mol": 392.1, "symmetry_number": 1, "searched": {"relaxations by the learned potential": 220, "constitutions ranked by DFT": 32, "forms that DFT began to relax": 9}, "other_forms": [{"form": "[Zr(C₂H₃O₂)₂(OH)₂(H₂O)₂]", "spin": "singlet", "shape": "octahedral", "donors": {"carboxyl O of C₂H₃O₂": 2, "OH": 2, "H₂O": 2}, "free_energy_above_it_with_no_outer_waters_kJ_per_mol": {"ωB97M-V": 12.4, "PBE0-D3(BJ)": 1.7, "r²SCAN-D4": 4.7, "LC-ωPBE-D3(BJ)": 9.4}}, {"form": "[Zr(C₂H₃O₂)₂(OH)₂(H₂O)₃]", "spin": "singlet", "shape": "pentagonal bipyramidal", "donors": {"carboxyl O of C₂H₃O₂": 2, "OH": 2, "H₂O": 3}, "free_energy_above_it_with_no_outer_waters_kJ_per_mol": {"ωB97M-V": 27.7, "PBE0-D3(BJ)": 23.2, "r²SCAN-D4": 19.2, "LC-ωPBE-D3(BJ)": 31.0}}], "B3LYP-D4_harmonic_wavenumbers_cm⁻¹": "27 51 64 68 71 85 88 97 121 145 157 163 176 180 193 223 238 259 259 278 287 307 327 477 484 501 501 571 606 609 614 702 718 971 976 1012 1013 1049 1050 1348 1348 1385 1388 1417 1418 1501 1511 1513 1518 1567 3045 3045 3133 3133 3174 3176 3747 3812 3826 3834", "B3LYP-D4_atoms_Å": "Zr 0.000 0.000 0.000; O -0.824 1.952 0.859; C -1.970 1.441 1.075; C -3.094 2.237 1.650; O -2.121 0.217 0.744; H -3.751 1.596 2.254; H -3.686 2.636 0.809; H -2.714 3.081 2.240; O -0.900 -2.002 -0.640; C 0.143 -2.348 -1.285; C 0.251 -3.689 -1.935; O 1.100 -1.507 -1.321; H -0.739 -4.051 -2.242; H 0.659 -4.391 -1.189; H 0.940 -3.652 -2.788; O -1.055 0.688 -1.961; O 1.515 1.167 -0.578; O 0.654 -0.732 1.708; H 1.528 2.116 -0.386; H -1.795 0.170 -2.317; H 1.482 -0.610 2.192; H -0.505 0.941 -2.720", "forms_compared_with_outer_waters": {"about": "Each is from its own search, and as DFT left it. Their free energies are by ωB97M-V and the learned potential's vibrations, and are unsure by about 10 kJ/mol. ", "forms": [{"form": "[Zr(C₂H₃O₂)₂(OH)₂(H₂O)]", "spin": "singlet", "shape": "pentagonal bipyramidal", "donors": {"carboxyl O of C₂H₃O₂": 4, "H₂O": 1, "OH": 2}, "free_energy_kJ_per_mol": 0}, {"form": "[Zr(C₂H₃O₂)₂(OH)₂(H₂O)₂]", "spin": "singlet", "shape": "octahedral", "donors": {"carboxyl O of C₂H₃O₂": 2, "OH": 2, "H₂O": 2}, "free_energy_kJ_per_mol": 1}, {"form": "[Zr(C₂H₃O₂)₂(OH)₂(H₂O)₃]", "spin": "singlet", "shape": "pentagonal bipyramidal", "donors": {"carboxyl O of C₂H₃O₂": 2, "OH": 2, "H₂O": 3}, "free_energy_kJ_per_mol": 12}]}, "its_clusters_with_outer_waters": [{"hydrogen_bonds_given_to_the_outer_waters": 4, "hydrogen_bonds_taken_from_them": 5, "ωB97M-V_charge_on_them_e": 0.04, "B3LYP-D4_bonds_to_the_centre_Å": {"carboxyl O of C₂H₃O₂": [2.286, 2.3, 2.306, 2.314], "OH": [1.961, 1.999], "H₂O": [2.27]}, "ωB97M-V_chemical_potential_less_that_with_no_outer_waters_kJ_per_mol": -6.7}], "the_first_cluster's_B3LYP-D4_atoms_Å": "Zr 0.000 0.000 0.000; O -1.198 1.685 1.008; C -2.108 0.894 1.422; C -3.297 1.377 2.180; O -1.963 -0.338 1.122; H -3.604 0.629 2.922; H -4.122 1.498 1.459; H -3.095 2.346 2.652; O -0.356 -2.265 -0.318; C 0.587 -2.370 -1.171; C 0.859 -3.664 -1.865; O 1.251 -1.316 -1.421; H 0.081 -3.804 -2.634; H 0.778 -4.499 -1.155; H 1.843 -3.654 -2.349; O -1.498 0.110 -1.703; O 1.052 1.499 -0.803; O 1.070 -0.479 1.572; H 0.645 2.335 -1.133; H -2.088 -0.663 -1.932; H 0.967 -1.283 2.137; H -1.180 0.526 -2.554; O -5.237 -0.435 -0.978; H -4.587 -1.005 -1.451; H -4.831 0.456 -1.032; O -2.079 -2.361 3.036; H -2.094 -1.613 2.402; H -2.741 -2.985 2.667; O -5.570 -1.484 1.497; H -6.526 -1.601 1.602; H -5.456 -1.074 0.599; O -2.258 3.975 -0.245; H -2.901 3.375 -0.685; H -1.812 3.366 0.378; O -3.713 1.907 -1.436; H -3.930 2.125 -2.356; H -2.913 1.340 -1.498; O -0.166 3.662 -2.064; H -0.477 3.040 -2.751; H -0.947 3.836 -1.488; O 2.047 0.879 -3.275; H 1.796 1.095 -2.340; H 2.138 -0.087 -3.258; O -3.214 -1.877 -2.215; H -3.018 -2.689 -1.668; H -3.305 -2.180 -3.131; O -2.543 -3.904 -0.599; H -1.718 -3.427 -0.361; H -3.104 -3.879 0.211; O -4.087 -3.736 1.686; H -4.706 -2.960 1.614; H -4.625 -4.485 1.983; O 0.613 -2.758 3.064; H -0.378 -2.730 3.050; H 0.851 -3.522 2.518; O -0.563 1.425 -3.811; H -0.880 1.270 -4.714; H 0.403 1.198 -3.807"}], "run_times": ["a search by a learned potential (OrbMol-v2, with a cheap continuum), with single points by B3LYP-D4 in C-PCM water in PySCF, 3 runs (3 to 26 atoms): 18 to 457 s each on 8 vCPUs (AMD EPYC).", "relaxation of the likeliest forms by B3LYP-D4 in C-PCM water, in PySCF, 3 runs (20 to 23 atoms): 187 to 890 s each on 8 vCPUs (AMD EPYC, Intel Xeon).", "a search by a learned potential (OrbMol-v2, with a cheap continuum), with single points and forces by B3LYP-D4 in C-PCM water in PySCF, 2 runs (26 atoms): 490 to 631 s each on 8 vCPUs (AMD EPYC, Intel Xeon).", "relaxation of the likeliest forms by B3LYP-D4 in C-PCM water, in PySCF, 2 runs (3 to 8 atoms): 17 to 38 s each on 4 vCPUs (AMD EPYC).", "vibrations by B3LYP-D4 in C-PCM water, in PySCF, 2 runs (3 to 8 atoms): 5 to 56 s each on 4 vCPUs (AMD EPYC).", "def2-TZVPD single points in PySCF, in four functionals in SMD water, and in ωB97M-V also in C-PCM and a vacuum, 11 runs (3 to 25 atoms): 11 to 1,505 s each on 4 vCPUs (AMD EPYC, Intel Xeon).", "vibrations by B3LYP-D4 in C-PCM water, in PySCF, 6 runs (17 to 28 atoms): 347 to 1,422 s each on 16 vCPUs (AMD EPYC, Intel Xeon).", "a search for forms with more bound waters by a learned potential (OrbMol-v2, with a cheap continuum), with single points by B3LYP-D4 in C-PCM water in PySCF, 2 runs (26 to 31 atoms): 103 to 165 s each on 8 vCPUs (Intel Xeon).", "a search of outer waters by a learned potential (OrbMol-v2, with a cheap continuum), 10 runs (44 to 64 atoms): 580 to 1,422 s each on 32 vCPUs (AMD EPYC, Intel Xeon).", "relaxation with outer waters by B3LYP-D4 in C-PCM water, in PySCF, 11 runs (44 to 59 atoms): 288 to 1,782 s each on 16 vCPUs (AMD EPYC, Intel Xeon).", "a search of outer waters by a learned potential (OrbMol-v2, with a cheap continuum), with a closed-shell stand-in for the centre, 7 runs (56 to 64 atoms): 1,395 to 2,323 s each on 32 vCPUs (AMD EPYC).", "def2-TZVPD single points in PySCF, in three functionals in SMD water, 7 runs (56 to 64 atoms): 802 to 1,894 s each on 32 vCPUs (AMD EPYC, Intel Xeon).", "vibrations with outer waters by B3LYP-D4 in C-PCM water, in PySCF, 8 runs (44 to 58 atoms): 1,165 to 2,488 s each on 32 vCPUs (AMD EPYC, Intel Xeon).", "def2-TZVPD single points in PySCF, in three functionals in SMD water, 3 runs (44 atoms): 1,020 to 1,484 s each on 8 vCPUs (AMD EPYC, Intel Xeon).", "a search by a learned potential (OrbMol-v2, with a cheap continuum), with single points and forces by B3LYP-D4 in C-PCM water in PySCF (31 atoms): 597 s on 16 vCPUs (AMD EPYC).", "relaxation of the likeliest forms by B3LYP-D4 in C-PCM water, in PySCF (31 atoms): 605 s on 16 vCPUs (AMD EPYC).", "def2-TZVPD single points in PySCF, in four functionals in SMD water, and in ωB97M-V also in C-PCM and a vacuum (28 atoms): 766 s on 8 vCPUs (Intel Xeon).", "relaxation with outer waters by B3LYP-D4 in C-PCM water, in PySCF, 6 runs (61 to 64 atoms): 956 to 2,121 s each on 32 vCPUs (AMD EPYC, Intel Xeon)."]}